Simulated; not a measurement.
{"formula": "Sn3(P2O7)2", "space_group": "P-1", "property": "Mössbauer parameters", "of": {"nucleus": "119Sn"}, "method": {"name": "r²SCAN+rVV10", "program": "dft", "known_error": "In our tests its isomer shifts missed 27 measured ones by 0.12 mm/s on average, and its splittings were typically a quarter off, and too large for tin(II)."}, "notes": ["The parameters are for atoms at rest. Velocities are for the γ ray of 23.87 keV. The splitting has the sign of eQVzz, for the excited level's tabulated quadrupole moment Q of −132 mb (Stone, IAEA, INDC(NDS)-0833, 2021). A site's number counts its element's sites in the structure's order.", "The isomer shift is against CaSnO₃ or SnO₂, from the density at the nucleus by a straight line that is fitted to the measured shifts of 27 sites. How well it ranks similar crystals hasn't been tested.", "Spin–orbit coupling is left out, which can move the gradients at and beside Sn. In our tests it moved some heavy elements' by next to nothing, and Bi's in Bi₂Se₃ by over half.", "The remaining notes are on the crystal's structure and ground state.", "The gap in r²SCAN+rVV10 is typically 20 to 30% too narrow, by our tests."], "caution": "The crystal's structure or ground state is in some doubt; see the notes after the results.", "structure": {"cell": {"a": 5.483, "b": 6.984, "c": 9.006, "alpha": 90.8, "beta": 83.35, "gamma": 68.28}, "sites": [["Sn", "1a", 0, 0, 0], ["Sn", "2i", 0.1545, 0.6077, 0.3292], ["P", "2i", 0.2354, 0.6446, 0.7178], ["P", "2i", 0.3462, 0.3079, 0.9602], ["O", "2i", -0.0742, 0.4198, 0.386], ["O", "2i", 0.0681, 0.852, 0.7987], ["O", "2i", 0.1938, 0.1801, 0.9073], ["O", "2i", 0.3218, 0.4731, 0.8357], ["O", "2i", 0.2343, 0.4181, 0.1101], ["O", "2i", 0.3558, 0.8135, 0.0604], ["O", "2i", 0.4908, 0.6437, 0.6332]], "relaxed_in": "r²SCAN+rVV10", "starting_structure": "a calculated one from the Materials Project"}, "values": {"sites": {"Sn1": {"isomer_shift_mm_per_s": -0.35, "quadrupole_splitting_mm_per_s": -0.7, "Vzz_1e21_V_per_m2": 7.99, "asymmetry": 0.6, "Vzz_axis": "at 78° to its shortest bond (to O)"}, "Sn2": {"isomer_shift_mm_per_s": 3.54, "quadrupole_splitting_mm_per_s": 1.95, "Vzz_1e21_V_per_m2": -22.7, "asymmetry": 0.5, "Vzz_axis": "at 43° to its shortest bond (to O)"}}, "mean_isomer_shift_mm_per_s": 2.25}, "ground_state": {"method": "r²SCAN+rVV10", "program": "dft", "energy_above_hull_meV_per_atom": 47, "magnetic_order": "none"}, "notes_on_the_results": {"notes": ["By Löwdin's projections, Sn1's valence shell holds 0.74 s and 1.38 p electrons, of which the p orbital along the axis of Vzz holds 0.45 electrons, and the two across it 0.46 each on average; Sn2's valence shell holds 1.79 s and 1.19 p electrons, of which the p orbital along the axis of Vzz holds 0.56 electrons, and the two across it 0.31 each on average. These counts move charge from anions to cations, so they compare only between sites with like neighbours, and to about 0.03 electron. In our tests such counts followed large changes of a gradient, but not always those of about 10%. In a few test crystals an s electron was worth about +3.6 mm/s of shift, and a p electron −0.4.", "The remaining notes are on the crystal's structure and ground state.", "The crystal's relaxation moved far from the starting structure.", "The crystal's strongest bonds, judged by their lengths, formed layers before its relaxation, and now form a three-dimensional network.", "Another structure of this formula, one from the Materials Project in space group P2_1/c, lies 15 meV per atom below the crystal."]}, "run_times": {"this_property": ["r²SCAN+rVV10 single point with electric field gradients (21 atoms, 140 k-points): 21 s on 16 vCPUs (Intel Xeon).", "r²SCAN+rVV10 single point (21 atoms, 140 k-points): 42 s on 16 vCPUs (Intel Xeon).", "Together these used 17 vCPU-minutes."]}}